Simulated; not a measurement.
{"subject": "Segregation of Ru to the coincidence interface of Mo(110) with O-terminated α-quartz SiO2(0001)", "series": ["Guests at the coincidence interface of Mo(110) with O-terminated α-quartz SiO2(0001), in which the guest changes", "Ru at the interfaces of Mo (bcc), in which the other material or the faces that meet changes"], "method": "Plane-wave PAW r²SCAN, at a cutoff of 540 eV, with no spin–orbit coupling, zero-point energy or entropy. The periodic cell has 203 sites and one guest for every 1.19 nm² of the interface, 9.5 Å from its images. Its size is fixed, and its second interface, whose atoms are held, is 12.6 Å away across the Mo. The learned potential PET-MAD proposed forms at the interface from 48 starts. r²SCAN relaxed 8 of those forms, mostly the likeliest to be lowest. The perfect crystal, in a cell of 128 sites, was searched likewise. The starts had the guest both on sites and in holes, and an atom that it replaces goes to the perfect crystal. A guest beside a vacancy wasn't tried, and a large one may lie lower there. Nor was it tried on the sites of the SiO2 or inside that, where it may lie lower. Relaxations ran to 0.015 eV/Å, looser than the program's default, on 3 k-points with a Gaussian smearing of 0.25 eV. Each energy is a single point on 20 k-points, at a smearing of 0.15 eV, with a search for lower electronic states, extrapolated to no smearing. In those the program solves a few k-points and interpolates to the rest, which isn't its default, and the search's trials take a coarser mesh. The other cells' meshes are about as dense. The other methods are such single points on r²SCAN's lowest structures, scaled to their own volume of Mo: PBEsol (510 eV, lengths × 0.9932) and RPBE (510 eV, lengths × 1.008). Neighbours are an element's atoms up to 1.25 times as far as its nearest. A segregation energy is a form's energy less that of the guest's lowest form in the perfect crystal, so a negative one means that the interface binds it. Whether the guest would dissolve or precipitate isn't tested.", "known_errors": "In our tests on 6 cases at interfaces, twice the area moved the lowest segregation energy by 0.04 eV on average (8% of the mean size, and at most 0.11 eV), and the change in the work of separation by 0.07 eV on average (8% of the mean size, and at most 0.18 eV). Harder searches on other potentials found a form over 0.05 eV lower, in the bulk or at the interface, in none of 20 random cases, and on the faces in 4 of 20. None of those tests had a compound wire or SiO2. ", "lab_check": "Too few measurements could be compared to pass or fail our segregation energies at interfaces. Against the only one, a loosely measured enthalpy at Al's interface with Al₂O₃, r²SCAN bound the guest too weakly, by 57% of the measured size.", "clean_interface": {"method": "r²SCAN", "surface_cells_of_wire_and_partner": [17, 6], "angle_between_their_shortest_lattice_vectors_deg": 4.7, "wire_strain_percent": 0, "partner_principal_strains_percent": [-0.9, -4.3], "wire_thickness_A": 12.6, "partner_thickness_A": 11.2, "wire_atoms_in_a_full_layer": 17, "wire_atoms_added_at_the_interface": -1, "wires_outer_layers": [{"atoms": 16, "spacing_from_the_partners_first_layer_A": 1.59}], "pairs_across_the_interface": {"Mo-O": {"shortest_A": 2.06, "within_2.64_A": {"pairs_per_nm2": 23.5, "mean_A": 2.2}}, "Mo-Si": {"shortest_A": 2.78, "within_3.18_A": {"pairs_per_nm2": 8.4, "mean_A": 3.01}}}, "parted_face": "The faces keep the interface's own arrangement or number of atoms, so they aren't both perfect.", "work_of_adhesion_against_a_perfect_face_J_m2": 6.02, "work_of_parting_one_layer_within_the_wire_J_m2": 5.9, "bonds_that_the_partners_bare_face_formed_A": {"O-O": [1.44, 1.45, 1.61, 1.62]}, "partner": "Every layer of it has distorted, by 0.21 to 0.85 Å.", "found_by": "learned potentials' searches over translations and the number of the wire's atoms, with the lowest forms relaxed in r²SCAN. The orientation and termination were chosen, and the interface was kept sharp."}, "in_the_perfect_crystal": [{"form": "in place of Mo", "r²SCAN": {"site_without_the_guest": {"neighbours": "14 Mo at a mean 2.91 Å", "Voronoi_volume_A3": 15.6}, "guest_to_neighbours_A": {"Mo": [2.74, 2.74, 2.74, 2.74, 2.74, 2.74, 2.74, 2.74, 3.12, 3.12, 3.12, 3.12, 3.12, 3.12]}, "guest_Voronoi_volume_A3": 15.7, "largest_move_of_the_host_A": 0.03, "guest_Bader_charge_e": -0.86}}], "at_the_interface": [{"form": "interstitial, 1.1 Å from the plane", "such_places_per_nm2": 0.84, "r²SCAN": {"nearest_site_of_the_clean_cell_A": 2.39, "guest_to_neighbours_A": {"Mo": [2.49, 2.49, 2.78, 2.82, 2.88, 2.89, 2.93, 2.93, 2.94, 2.94], "O": [3.24, 3.31, 3.31, 3.31, 3.34, 3.35, 3.5]}, "guest_Voronoi_volume_A3": 16.6, "largest_move_of_the_host_A": 0.13, "guest_Bader_charge_e": -0.62, "segregation_energy_eV": -0.8}}, {"form": "in place of Mo, 0.9 Å from the plane", "such_places_per_nm2": 0.84, "r²SCAN": {"site_without_the_guest": {"neighbours": "1 O at a mean 2.13 Å and 10 Mo at a mean 2.84 Å", "Voronoi_volume_A3": 14.9}, "guest_to_neighbours_A": {"O": [2.2], "Mo": [2.51, 2.55, 2.64, 2.73, 2.78, 2.84, 2.98, 3.0, 3.0, 3.05]}, "guest_Voronoi_volume_A3": 14.8, "largest_move_of_the_host_A": 0.09, "guest_Bader_charge_e": -0.52, "segregation_energy_eV": -0.72}}, {"form": "in place of Mo, 0.9 Å from the plane", "such_places_per_nm2": 0.84, "r²SCAN": {"site_without_the_guest": {"neighbours": "1 O at a mean 2.12 Å and 10 Mo at a mean 2.86 Å", "Voronoi_volume_A3": 15.0}, "guest_to_neighbours_A": {"O": [2.18], "Mo": [2.51, 2.55, 2.63, 2.75, 2.8, 2.83, 3.0, 3.01, 3.03, 3.06]}, "guest_Voronoi_volume_A3": 14.9, "largest_move_of_the_host_A": 0.13, "guest_Bader_charge_e": -0.5, "segregation_energy_eV": -0.66}}, {"form": "in place of Mo, 0.9 Å from the plane", "such_places_per_nm2": 0.84, "r²SCAN": {"site_without_the_guest": {"neighbours": "1 O at a mean 2.09 Å and 10 Mo at a mean 2.84 Å", "Voronoi_volume_A3": 15.6}, "guest_to_neighbours_A": {"O": [2.12], "Mo": [2.5, 2.57, 2.57, 2.7, 2.94, 2.96, 2.96, 2.97, 2.99, 3.07]}, "guest_Voronoi_volume_A3": 15.5, "largest_move_of_the_host_A": 0.06, "guest_Bader_charge_e": -0.48, "segregation_energy_eV": -0.53}}, {"form": "in place of Mo, 0.9 Å from the plane", "such_places_per_nm2": 0.84, "r²SCAN": {"site_without_the_guest": {"neighbours": "1 O at a mean 2.09 Å and 10 Mo at a mean 2.84 Å", "Voronoi_volume_A3": 15.4}, "guest_to_neighbours_A": {"O": [2.13], "Mo": [2.5, 2.56, 2.59, 2.7, 2.94, 2.95, 2.96, 2.96, 2.99, 3.08]}, "guest_Voronoi_volume_A3": 15.3, "largest_move_of_the_host_A": 0.07, "guest_Bader_charge_e": -0.49, "segregation_energy_eV": -0.51}}, {"form": "in place of Mo, 0.8 Å from the plane", "such_places_per_nm2": 0.84, "r²SCAN": {"site_without_the_guest": {"neighbours": "1 O at a mean 2.11 Å and 6 Mo at a mean 2.69 Å", "Voronoi_volume_A3": 15.2}, "guest_to_neighbours_A": {"O": [2.14], "Mo": [2.43, 2.56, 2.62, 2.64, 2.88, 2.91]}, "guest_Voronoi_volume_A3": 15.1, "largest_move_of_the_host_A": 0.05, "guest_Bader_charge_e": -0.46, "segregation_energy_eV": -0.4}}, {"form": "in place of Mo, 2.9 Å from the plane (the roomiest site)", "such_places_per_nm2": 0.84, "r²SCAN": {"site_without_the_guest": {"neighbours": "13 Mo at a mean 2.93 Å", "Voronoi_volume_A3": 17.5}, "guest_to_neighbours_A": {"Mo": [2.63, 2.71, 2.72, 2.73, 2.74, 2.79, 2.82, 3.03, 3.1, 3.13, 3.19, 3.21, 3.21]}, "guest_Voronoi_volume_A3": 17.4, "largest_move_of_the_host_A": 0.04, "guest_Bader_charge_e": -0.76, "segregation_energy_eV": -0.16}}, {"form": "in place of Mo, 0.7 Å from the plane (the tightest site)", "such_places_per_nm2": 0.84, "r²SCAN": {"site_without_the_guest": {"neighbours": "3 O at a mean 2.34 Å, 7 Mo at a mean 2.78 Å and 1 Si at a mean 2.90 Å", "Voronoi_volume_A3": 14.2}, "guest_off_that_site_A": 0.41, "guest_to_neighbours_A": {"O": [2.37, 2.77], "Mo": [2.44, 2.55, 2.59, 2.71, 2.72, 2.87, 2.89, 2.95], "Si": [3.09]}, "guest_Voronoi_volume_A3": 14.6, "largest_move_of_the_host_A": 0.26, "guest_Bader_charge_e": -0.48, "segregation_energy_eV": -0.05}}], "lowest_form": {"segregation_energy_eV": {"r²SCAN": -0.8, "PBEsol": -0.86, "RPBE": -0.58}, "agreement": "The methods agree on the sign. In r²SCAN, PBEsol and RPBE the interface binds the guest. They span 0.28 eV, or 33% of the largest."}, "cohesion": {"method": "The cell is parted between its two materials by 13 Å of vacuum, with a dipole correction, and relaxed. The change in the work of separation is the guest's energy on the faces less that in its lowest form at the interface (Rice and Wang's measure), so a positive one strengthens it and a negative one embrittles it. This is ideal brittle parting, with no plasticity, and it matters only as far as the guest gathers there. r²SCAN relaxed 1 of the potential's forms on the faces. The two materials stay joined at the cell's second interface.", "lab_check": "This sort missed its lab check, of the sign of a guest's effect on adhesion. With the guest in the lowest form that counted on either face, r²SCAN (in some cases r²SCAN+rVV10) had the right sign in 12 of 13 cases where it lowers a measured adhesion, and in 6 of 11 where it raises one (3 of 11 before we found values on oxides' faces unsound, and stopped counting them). With the guest kept on the wire's face those were 9 of 13 and 9 of 11. Most of the measurements are loose, and a bare face can be far more reactive than a real one.", "doubts": ["The bare oxygen-rich face is far more reactive than a real one, and the lowest way of pairing its oxygens wasn't searched for.", "Some of these results are doubtful; see the notes after them."], "with_the_guest_on_the_face_of_the_wire": {"form": "added, in the outermost plane of the face of Mo", "r²SCAN": {"guest_to_neighbours_A": {"Mo": [2.58, 2.58, 2.75, 2.75, 2.75, 2.75, 2.99, 2.99, 3.14, 3.14]}, "largest_move_of_the_host_A": 0.09, "guest_Bader_charge_e": -0.82, "change_in_work_function_eV": 0.09, "segregation_energy_eV": -2.12}, "change_in_work_of_separation_eV_per_guest": {"r²SCAN": -1.31, "PBEsol": -1.22, "RPBE": -1.37}, "at_this_coverage": {"r²SCAN": {"J_m2": -0.18, "percent_of_the_clean_work": -2.9}}, "agreement": "The methods agree on the sign. In r²SCAN, PBEsol and RPBE it lowers the work of this parting, which may not be the easiest. They span 0.15 eV, or 11% of the largest."}, "with_the_guest_on_the_face_of_the_other_material": "No value is given. That parting may be the easier one.", "notes_on_the_results": {"doubts": ["In r²SCAN, PBEsol and RPBE, on the faces, the cell without the guest is magnetic, and the guest can change its moments.", "The clean Mo parts more easily within itself, so this isn't where the joint would break, and its own atoms may also gain by staying on the other face.", "So its faces are metastable, and the value of a guest that disturbs them is unsure by up to about 4.3 eV."]}}, "structure": {"about": "The lowest form at the interface, relaxed in r²SCAN, in Å, from the guest outwards. The interface is normal to z.", "cell": [[-5.457, 7.718, 0.0], [-11.824, -5.145, 0.0], [0.071, -0.825, 23.797]], "atoms": "Ru 0.00 0.00 0.00; Mo 0.92 1.32 -1.90; Mo -0.91 -1.31 -1.91; Mo 1.02 -2.58 0.22; Mo -1.00 2.62 0.25; Mo 2.85 0.03 0.44; Mo -2.86 -0.02 0.42; Mo -1.84 1.27 -1.89; Mo -1.61 -2.42 0.39; Mo 1.85 -1.27 -1.90; Mo 1.62 2.42 0.44; O 0.02 -2.52 2.04; O -2.29 1.63 1.75; O 2.31 -1.60 1.75; O 2.28 1.15 2.11; O -2.33 -1.19 2.07; O -0.01 2.63 2.08; O -0.53 0.42 3.44; Si -1.12 1.81 2.93; Si 1.30 -2.20 2.96; Mo 0.01 0.00 -4.16; Mo -3.58 -1.31 -1.94; Mo 3.59 1.30 -1.92; Mo 0.00 3.85 -1.94; Mo 0.01 -3.85 -1.94; Mo -3.67 2.57 0.32; Mo 3.69 -2.56 0.33; O 0.95 -1.40 4.32; Si -3.04 -2.40 2.89; Si -0.04 -0.23 4.83; Si 3.14 2.28 2.93; Mo -2.72 0.00 -4.15; Mo 0.92 -2.56 -4.15; Mo -0.91 2.56 -4.15; Mo 2.74 0.00 -4.15; Mo -4.53 1.28 -1.88; Mo 4.54 -1.28 -1.87; Mo -0.91 -5.00 0.11; Mo -2.72 3.86 -1.92; Mo -2.73 -3.86 -1.90; Mo 2.74 3.86 -1.90; O -3.41 -3.41 1.65; O 3.45 3.35 1.72; Mo 0.92 5.02 0.11; Mo 4.54 2.52 0.13; Mo -4.53 -2.54 0.12; Mo -1.81 -2.59 -4.16; O -1.73 2.45 4.28; Mo 1.83 2.59 -4.16; O -2.00 -3.15 3.86; O 2.16 -3.44 3.51; Mo -5.36 -0.19 0.22; Mo 5.37 0.18 0.27; O 2.26 2.97 4.08; O 0.77 0.79 5.79; O -1.30 -0.75 5.71; O -4.67 0.62 3.66; O 4.46 1.67 3.65; O -5.20 2.46 1.86; O 5.23 -2.41 1.86; O -4.30 -1.96 3.79; Mo -3.63 2.57 -4.13; Mo 3.64 -2.57 -4.14; O 4.93 -0.89 3.98; Mo 3.65 5.30 0.42; Mo -3.67 -5.32 0.43; Mo 0.92 1.27 -6.36; O 3.34 0.36 5.64; Mo -0.91 -1.29 -6.37; Si -2.77 3.55 4.84; Si -5.85 1.35 2.83; Mo -0.90 -5.15 -4.14; Mo 0.91 5.15 -4.14; Mo -4.54 -2.57 -4.15; Mo 4.55 2.57 -4.16; Si -4.77 -0.66 4.63; Si 4.66 0.50 4.76; Mo -1.81 1.29 -6.36; Mo 1.83 -1.29 -6.36; Si 1.93 4.36 4.82; Mo -6.39 -1.27 -1.93; Mo 6.39 1.27 -1.92; Si 6.00 -1.43 2.90; Si -1.98 -4.49 4.75; Mo -5.46 0.00 -4.14; O -6.58 0.23 1.89; Mo 5.46 0.00 -4.15; O 1.73 5.52 3.70; O 6.60 -0.22 1.98; Si 2.12 0.64 6.66; O 0.59 4.15 5.65; O -1.43 -5.72 3.88; O -3.87 -0.35 5.92; Si -2.48 -0.26 6.71; O -1.07 -4.17 6.04; Mo -3.64 -1.28 -6.37; Mo 0.01 -3.88 -6.36; Mo 3.63 1.30 -6.37; Mo 0.01 3.87 -6.38; O -4.03 2.90 5.60; Mo -3.64 -5.16 -4.15; Mo 3.64 5.16 -4.15; O 3.48 -3.22 5.90; Mo -7.29 1.30 -1.88; Mo 7.29 -1.30 -1.88; O -2.28 1.24 7.25; O 0.88 -2.82 7.21; Mo -2.73 -3.85 -6.36; Mo -4.55 1.28 -6.37; Mo -2.72 3.86 -6.38; O -3.46 -4.90 5.21; Mo 2.72 3.87 -6.39; Mo 4.57 -1.29 -6.38; Si 0.38 -4.26 6.71; O 2.05 -0.58 7.70; Si -0.59 4.38 6.72; O 2.36 1.99 7.52; O 3.11 4.74 5.84; O -6.27 -0.89 5.14; O 5.89 0.82 5.74; O -0.61 3.15 7.77; O -2.59 -1.22 8.00; Mo -0.01 0.00 -8.58; Si 1.50 -1.92 8.39; Si -1.45 1.95 8.45; O -4.06 -3.21 7.13; Mo -0.86 2.56 -8.60; Mo -2.70 0.00 -8.61; Mo 2.74 -0.02 -8.61; Mo 0.88 -2.56 -8.62; Si -4.49 -4.57 6.40; Mo -1.79 -2.57 -8.55; Mo -6.37 -1.29 -6.38; Mo 6.38 1.27 -6.38; Mo 1.79 2.59 -8.59; O -0.51 0.85 9.12; O 4.67 3.11 7.32; O 5.12 -1.97 7.54; Si -3.44 -2.52 8.44; Si 3.68 2.38 8.37; O 0.32 -1.60 9.44; Mo -3.62 2.58 -8.57; Si -7.24 -0.69 6.42; Mo 3.67 -2.58 -8.64; Mo -7.28 1.28 -6.38; Mo 7.29 -1.29 -6.39; O -5.16 2.51 7.99; O 2.72 -2.61 9.20; O -6.80 0.57 7.33; O 4.27 1.03 9.03; Mo 4.57 2.54 -8.58; O -2.36 -3.47 9.15; Mo -0.93 -5.13 -8.62; Mo -4.57 -2.56 -8.62; Mo 0.87 5.17 -8.69; Mo 5.44 0.04 -8.58; Si -0.07 -0.25 10.22; Mo -5.49 0.02 -8.63; O -2.40 2.58 9.61; O 1.61 4.91 9.08; O 7.36 -0.66 7.45; Si -6.05 1.30 8.56; O -5.02 0.34 9.32; Mo -3.62 -5.16 -8.62; Si 6.39 -1.50 8.43; Mo 3.67 5.14 -8.68; O 3.47 3.36 9.61; O -4.64 -2.18 9.47; Mo 1.70 -1.34 -10.69; Mo 0.96 1.22 -10.82; Mo -1.77 1.30 -10.75; Mo -0.98 -1.27 -10.90; O 1.18 0.36 11.03; Mo 3.53 1.26 -10.68; Mo -3.61 -1.21 -10.66; O -1.22 -0.67 11.30; Si 3.04 -3.70 10.35; O -1.67 -5.89 9.65; Si 2.36 4.26 10.34; O 6.06 -0.59 9.70; Si 4.94 0.36 10.33; Mo 0.03 -3.95 -10.80; Si -2.21 -4.53 10.33; Si -5.01 -0.88 10.36; Mo -2.70 3.78 -10.66; Mo 2.70 3.69 -10.72; Mo -0.04 3.97 -10.97; Mo -2.68 -3.75 -10.73; Mo -4.56 1.37 -10.68; O 1.53 3.27 11.35; Mo 4.61 -1.25 -11.00; O 4.00 -0.57 11.30; O -3.87 -0.70 11.50; O -1.15 -3.95 11.48; O 1.88 -3.70 11.52; O 4.43 -3.42 11.17; O -3.55 -4.73 11.22; Mo 5.29 3.77 -10.94; Mo 6.54 1.31 -10.84; O 5.62 1.43 11.36; O 3.00 5.35 11.38; O -6.38 -0.94 11.22; Mo 7.19 -1.13 -10.73; Mo -7.29 1.13 -10.97"}, "run_times": ["relaxations with the learned potential PET-MAD, which propose the guest's sites, 3 runs (128 to 203 atoms): 114 to 1,184 s each on 16 vCPUs (AMD EPYC, Intel Xeon).", "r²SCAN relaxation, 4 runs (128 to 129 atoms): 162 to 728 s each on 8 vCPUs (AMD EPYC, Intel Xeon).", "r²SCAN single point, with a search for lower electronic states, in the DFT code, 2 runs (128 to 203 atoms): 38 to 187 s each on one H200.", "r²SCAN single point, with a search for lower electronic states, in the DFT code, 8 runs (128 to 203 atoms): 1,096 to 3,498 s each on 16 vCPUs (AMD EPYC, Intel Xeon).", "PBEsol stresses of the perfect crystal, for its lattice, in the DFT code (1 atoms): 5 s on 16 vCPUs (AMD EPYC).", "PBEsol single point, with a search for lower electronic states, in the DFT code (128 atoms): 579 s on 16 vCPUs (Intel Xeon).", "PBEsol single point, with a search for lower electronic states, in the DFT code (128 atoms): 36 s on one H200.", "RPBE stresses of the perfect crystal, for its lattice, in the DFT code (1 atoms): 4 s on 16 vCPUs (AMD EPYC).", "RPBE single point, with a search for lower electronic states, in the DFT code (128 atoms): 306 s on 16 vCPUs (Intel Xeon).", "RPBE single point, with a search for lower electronic states, in the DFT code, 3 runs (128 to 203 atoms): 29 to 124 s each on one H200.", "r²SCAN relaxation, 2 runs (203 atoms): 14 to 48 s each on one H200.", "r²SCAN relaxation, 9 runs (203 to 204 atoms): 264 to 823 s each on 16 vCPUs (AMD EPYC, Intel Xeon).", "r²SCAN single point, with a search for lower electronic states, in the DFT code, 2 runs (203 to 204 atoms): 56 to 223 s each on one H100.", "r²SCAN single point, with a search for lower electronic states, in the DFT code (204 atoms): 866 s on 32 vCPUs (Intel Xeon).", "PBEsol single point, with a search for lower electronic states, in the DFT code, 4 runs (203 to 204 atoms): 31 to 116 s each on one H100.", "RPBE single point, with a search for lower electronic states, in the DFT code, 2 runs (204 atoms): 35 to 134 s each on one H100.", "r²SCAN relaxation, 2 runs (203 to 204 atoms): 48 to 65 s each on one H100."]}